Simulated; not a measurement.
{"formula": "GaAlAs2", "space_group": "I-42d", "property": "a calculation that gave no result", "of": {"calculation": "a search for hops corrected by DFT", "settings": {"ion": "As", "by": "interstitial", "charge": 0, "directions": 1}}, "method": {"name": "a search for hops corrected by DFT, for the crystal as relaxed in r²SCAN", "program": "UPET 0.3.1, and the DFT code"}, "notes": ["The remaining notes are on the crystal's structure and ground state.", "The gap in r²SCAN is typically 20 to 30% too narrow, by our tests."], "structure": {"cell": {"a": 5.672, "c": 11.349}, "sites": [["Ga", "4a", 0, 0, 0], ["Al", "4b", 0, 0, 0.5], ["As", "8d", 0.2501, 0.25, 0.125]], "relaxed_in": "r²SCAN", "starting_structure": "a calculated one from the Alexandria database"}, "ground_state": {"method": "r²SCAN", "program": "dft", "energy_above_hull_meV_per_atom": 4, "magnetic_order": "none"}, "notes_on_the_results": {"notes": ["No barrier is given for interstitial As in a neutral cell, since DFT didn't settle the saddle in 10 steps from the learned potential's structure. The search ran in the learned potential PET-MAD, in a supercell of 64 atoms that repeats every 11.3 Å, with the crystal's lattice held. The supercell is neutral, but its interstitial may pass charge to the crystal's bands, and a real one may be charged. As the potential relaxes it in this supercell, without DFT, the interstitial can rest in several forms. The lowest turned up only along one of the paths, and is a pair of As atoms 2.36 Å apart that share one As site. Form A, which is 0.13 eV higher, is at (0.12, 0.80, 0.05), with 1 Ga at 2.30 Å and 2 As at 2.44 Å (1 atom of Ga has moved 1.0 Å). Form B, which is 0.17 eV higher, is at (0.40, 0.38, 0.40), with 1 Ga at 2.30 Å and 2 As at 2.44 Å (1 atom of Ga has moved 1.0 Å). Form C, which is 0.26 eV higher, is a pair of As atoms 2.36 Å apart that share one As site. Form D, which is 0.46 eV higher, is a pair of As atoms 2.30 Å apart that share one As site. In r²SCAN, the form that turned up along a path is the lowest, and form A is 0.15 eV higher and form B is 0.52 eV higher. Energies are counted from the interstitial's lowest form, and the potential's values, in the same supercell, are in brackets. Those values, all of the potential's other figures below and the lengths of the hops come from structures that the potential relaxed and DFT didn't. The interstitial's hops calculated in r²SCAN are one from form A to form C, in which 2 atoms move together, by 2.55 and 1.19 Å, with its saddle at 0.10 eV (0.48); one from form B to form B, of 2.64 Å, at 0.53 eV (0.49); one from form A to form C, in which 2 atoms move, but not in step, by 1.89 and 1.34 Å, at 1.23 eV (0.49); one from form A to form B, of 2.28 Å, at 1.84 eV (0.48). DFT's steps broke off before they had settled the saddle at 1.84 eV and the saddle at 1.23 eV, so each of those energies is only the last step's, and is no result. The potential's own energies, on structures that it relaxed and DFT didn't, give 0.49 eV in this supercell. DFT has no energy for the saddle that limits the path, so none of its figures counts as a value. For such a defect a potential can be much farther from DFT than for a simple ion in a salt. In the supercell the potential has 0.49 eV for the saddle that limits its own easiest path, and on the same structures, with no atom moved, a second potential, PET-OMat, has 0.42 eV."]}, "run_times": {"this_calculation": ["The learned potential PET-MAD, relaxations and nudged elastic bands for an interstitial's hops, then single points of the smaller cell in PET-OMat (65 atoms, at least 21 paths, minima and saddles relaxed again with 321 atoms): 72 min on 16 vCPUs (Intel Xeon).", "The learned potential PET-MAD, finite-difference Hessian to precondition DFT's steps, 7 runs (65 atoms): 38 to 41 s each on 4 vCPUs (Intel Xeon), summing to 4.7 min.", "r²SCAN single point, 49 runs (65 atoms, 1 k-point, spin-polarised): 16 to 33 s each on 16 vCPUs (AMD EPYC), summing to 17 min.", "Together these used 24 vCPU-hours."]}}